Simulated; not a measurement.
{"material": "amorphous SiO₂/largely crystalline HfO₂ with an oxide layer of 50% Dy and 50% Zr, at 10.9×10¹⁴ cations/cm²", "family": "thinner and thicker dipole layers between amorphous silica and largely crystalline hafnia", "design": {"dopant": "Dy", "codopant": "Zr", "share": 50, "cations": 12}, "added_cations_1e14_per_cm2": {"Dy": 5.44, "Zr": 5.44}, "method": "Learned potentials made this structure. NEP89 quenched the two films, and PET-MAD relaxed them, and then, with every mass set to 25 u, melted the middle of the stack at 5000 K, held it at 3200 K for 4.5 ps, cooled it to 1400 K in 9 ps and then to 100 K, and relaxed it. r²SCAN in our DFT code at 500 eV (PAW, Γ point, dipole correction) then relaxed it for up to 12 steps, towards 0.12 eV/Å. Atoms tagged 0 stayed where the potentials put them, and those tagged 2 moved as one body. The undoped stacks' and crystalline oxides' values were calculated beforehand in our DFT code, with the same PAW files. A threshold shift is the vacuum step of a blank, which is the same stack with a layer of HfO₂, less this stack's. The learned potential is poor for open 4f shells, so it melted Y in place of Dy, and only the DFT relaxation tells the two apart. There Dy is trivalent, with its 4f electrons held in the core, so their levels are left out of the gap. The blank's layer has as many cations as this one. What HSE06 adds to the blank is taken from a blank with eight. No cell was tested for whether bonds still join the silica to the hafnia.", "check_against_measurements": "At this dose the method failed its check. With La, Al and Y, mean shifts from the blank were 0.37 V off, where predicting no shift gives 0.29, though the three came out in the measured order. From the stack with no layer, which wasn't the check's zero, they were 0.20 V off. The measured values were interpolated or scaled from other doses, and the other elements and quantities are unchecked at this one. Measured with Dy alone, in other stacks: about −0.25 V from a 1 nm cap, of which an unknown share reached the interface (Van Elshocht et al., Journal of Vacuum Science and Technology B 27, 209, 2009). No measured shift was compared for Zr.", "limits": "There is no silicon channel, gate metal or fixed charge, and the layer was put at the interface by hand. The potentials have no explicit long-range electrostatics. PET-MAD's energies favour large dipoles more than r²SCAN's do, so it probably exaggerates differences between layers. The slab's free faces can set its gap. The melt's height is fixed by an assumed volume for each oxide, which the added thickness mostly repeats.", "note": "This is one small glass. Its step scatters from glass to glass by 0.6 to 1.2 V, depending on the layer, so only the mean of many is a prediction. A state's shares are as our DFT code divides it among the atoms, and another division would give other shares.", "caution": "Some of these results are doubtful; see the notes after them.", "zero_of_the_shifts": "The blank only adds HfO₂ to HfO₂, which should shift nothing, yet its vacuum step lies 0.41 ± 0.05 V from that of the stack with no layer, for an unknown cause. So the zero of these shifts is unsure by about that much, and those from the blank were mostly more negative than the measured ones. This layer's mean shift is negative from the blank and positive from the stack with no layer, so the calculation doesn't show which way it moves a threshold.", "threshold_shift_of_all_cells_V": {"mean": -0.297, "standard_error": 0.068, "cells": 128, "mean_from_the_stack_with_no_layer": 0.113}, "r2SCAN": {"vacuum_step_hafnia_less_silica_eV": -1.676, "slab_gap_eV": 3.886, "highest_filled_state_shares": {"O": 0.95, "Si": 0.0, "Hf": 0.03, "Zr": 0.01, "Dy": 0.01}, "lowest_empty_state_shares": {"O": 0.43, "Si": 0.0, "Hf": 0.56, "Zr": 0.01, "Dy": 0.0}, "threshold_shift_V": -0.117, "largest_force_left_eV_per_angstrom": 0.11, "dopants": {"Dy": {"effective_coordination_number": 5.7, "oxygen_bond_angstrom": 2.251, "share_of_its_oxygens_on_Si": 0.27, "share_of_its_oxygens_on_Hf": 0.67}, "Zr": {"effective_coordination_number": 5.24, "oxygen_bond_angstrom": 2.08, "share_of_its_oxygens_on_Si": 0.22, "share_of_its_oxygens_on_Hf": 0.63}}, "Si_O_Si_bridges": 41, "oxygens_on_one_Si": 14, "O_O_bonds": 0}, "structure_from_the_learned_potentials": {"cell_angstrom": [10.5, 10.5, 30.0], "elements": "O O O O O O Si Si Si O O O Si O Si Si Si Si O O O O O Si O O O Si O O Si O O O Si O O O Si O O Si O O O O O Si Si O Si O O O O O Si O O Si O Si O Si Si Si O O Si O O O O Hf Hf O Hf Hf O O Hf O O O Hf O O O O O O O Hf O Hf O O O O O Hf Hf O O O Hf Hf Hf O Hf O Hf O O O Hf O Hf O O O O O Hf O O O O O Hf O O Hf O Hf O O O Hf O O Hf Hf O O O O Zr Zr Dy Dy O O O Dy O O Dy O O O O O O O O Zr Dy O Zr O Dy O Zr O Zr O", "tags": "110011000000110100011000011101011011011011000001000010111000010101010111122221121222212121222121212221222112111121121212212111122212111111112212111111111111111111111111111111111", "positions_angstrom": [[0.658, 5.997, 12.174], [2.39, 5.665, 10.243], [2.245, 6.961, 5.854], [9.739, 0.756, 5.067], [1.329, 1.097, 11.005], [7.084, 10.33, 10.102], [4.377, 3.445, 6.635], [8.325, 4.834, 6.416], [2.793, 5.748, 6.782], [3.972, 4.904, 6.003], [1.731, 2.239, 8.705], [9.006, 8.667, 5.395], [4.164, 4.69, 17.979], [2.646, 1.814, 20.957], [6.05, 4.673, 8.643], [7.806, 0.596, 11.337], [5.438, 9.182, 6.472], [8.047, 7.608, 6.192], [8.058, 1.578, 6.838], [3.174, 2.795, 10.894], [3.79, 7.81, 10.506], [2.16, 9.079, 7.604], [0.265, 2.458, 6.644], [9.608, 6.411, 8.426], [4.755, 3.789, 8.196], [6.842, 4.01, 9.954], [3.642, 1.844, 13.466], [0.203, 10.459, 10.991], [3.973, 8.956, 5.796], [7.536, 4.866, 15.426], [6.451, 1.424, 6.716], [7.152, 2.046, 11.665], [8.383, 6.79, 13.615], [10.213, 9.863, 7.274], [0.828, 5.358, 10.704], [0.714, 3.73, 10.647], [1.187, 9.284, 5.197], [5.279, 5.892, 9.486], [7.356, 5.555, 13.962], [9.506, 5.06, 7.528], [9.966, 5.896, 9.921], [3.674, 3.067, 12.405], [5.422, 9.258, 8.115], [1.712, 4.614, 7.254], [3.032, 2.526, 6.522], [6.487, 8.022, 6.065], [5.645, 2.652, 6.004], [3.723, 6.442, 9.647], [9.346, 2.083, 5.978], [3.34, 6.514, 8.095], [2.411, 8.58, 6.069], [6.914, 4.845, 7.262], [1.004, 4.386, 15.334], [8.411, 7.38, 7.801], [0.501, 9.448, 9.752], [9.318, 0.774, 10.815], [1.71, 2.489, 10.305], [0.404, 7.352, 8.198], [8.251, 6.157, 5.479], [1.647, 2.975, 7.276], [6.047, 0.08, 5.912], [4.413, 9.057, 11.36], [5.942, 1.275, 8.249], [6.656, 3.606, 11.561], [10.173, 9.781, 5.653], [5.742, 10.444, 9.19], [8.738, 3.546, 5.494], [4.574, 10.318, 10.305], [0.667, 8.96, 8.218], [5.14, 3.68, 12.13], [3.468, 9.563, 12.566], [4.924, 1.724, 19.893], [1.909, 9.97, 21.35], [2.078, 4.424, 23.4], [9.076, 4.417, 23.406], [0.327, 0.282, 23.109], [0.332, 7.007, 24.502], [7.477, 3.837, 20.347], [6.01, 6.905, 17.345], [7.33, 5.532, 23.122], [1.57, 5.568, 13.86], [7.33, 0.283, 23.116], [5.581, 5.863, 24.933], [0.311, 3.004, 22.918], [3.828, 1.754, 24.502], [0.6, 7.113, 14.96], [2.077, 0.614, 24.919], [5.818, 8.626, 12.058], [5.575, 3.052, 24.886], [0.047, 0.446, 19.728], [2.087, 8.307, 24.865], [3.846, 8.256, 22.913], [0.323, 1.755, 24.501], [7.919, 10.245, 12.765], [3.837, 7.009, 24.501], [7.968, 1.867, 20.19], [9.082, 8.304, 24.879], [0.189, 1.766, 13.825], [2.083, 5.867, 24.925], [2.07, 3.054, 24.868], [5.582, 9.669, 23.397], [0.423, 5.288, 20.555], [9.078, 0.609, 24.926], [3.831, 0.283, 23.107], [5.587, 8.305, 24.876], [7.302, 10.479, 20.049], [5.328, 8.152, 18.801], [5.581, 4.418, 23.409], [5.661, 9.994, 21.246], [3.756, 0.02, 20.576], [0.854, 5.46, 18.734], [3.854, 3.4, 20.542], [5.573, 0.609, 24.924], [9.042, 4.473, 21.338], [3.668, 8.51, 20.042], [7.326, 1.755, 24.508], [5.64, 1.183, 16.218], [9.078, 9.668, 23.399], [0.572, 9.804, 15.356], [9.085, 5.862, 24.93], [3.836, 3.004, 22.92], [6.007, 6.523, 14.095], [3.834, 5.531, 23.117], [10.005, 8.019, 16.263], [3.944, 5.467, 19.443], [0.202, 3.024, 20.006], [5.618, 7.152, 20.746], [9.069, 3.052, 24.884], [7.324, 3.002, 22.923], [2.08, 9.673, 23.393], [8.76, 9.49, 21.195], [0.328, 5.53, 23.116], [3.623, 6.762, 21.061], [9.072, 6.442, 17.086], [0.746, 1.55, 21.186], [7.419, 5.688, 19.533], [3.397, 3.263, 18.417], [5.949, 9.165, 15.075], [2.301, 9.646, 17.008], [9.622, 6.914, 20.605], [0.326, 8.254, 22.916], [7.334, 7.009, 24.508], [7.303, 5.362, 17.417], [7.336, 8.253, 22.918], [0.298, 2.345, 17.053], [0.165, 9.696, 12.428], [3.664, 5.374, 16.649], [7.685, 7.342, 20.869], [4.448, 1.475, 17.827], [1.751, 8.649, 13.591], [0.374, 8.679, 20.227], [1.68, 6.981, 20.91], [8.487, 9.007, 15.353], [5.705, 4.086, 17.932], [4.421, 0.186, 14.506], [0.667, 8.681, 17.832], [2.267, 4.504, 21.325], [1.746, 2.423, 15.014], [8.52, 3.713, 18.268], [3.037, 1.021, 16.265], [8.298, 1.134, 15.422], [5.721, 10.182, 18.442], [5.613, 4.148, 21.249], [3.034, 0.22, 18.658], [7.354, 8.49, 19.295], [2.622, 4.007, 13.21], [7.221, 10.415, 16.434], [10.417, 4.592, 17.123], [8.302, 0.276, 18.131], [7.083, 8.337, 13.578], [7.428, 4.534, 12.665], [4.413, 7.177, 15.585], [3.774, 8.356, 17.458], [9.612, 0.26, 14.178], [3.103, 9.121, 15.214], [9.612, 1.87, 18.518], [3.033, 6.819, 13.878]]}, "structure_after_r2SCAN": {"cell_angstrom": [10.5, 10.5, 30.0], "elements": "O O O O O O Si Si Si O O O Si O Si Si Si Si O O O O O Si O O O Si O O Si O O O Si O O O Si O O Si O O O O O Si Si O Si O O O O O Si O O Si O Si O Si Si Si O O Si O O O O Hf Hf O Hf Hf O O Hf O O O Hf O O O O O O O Hf O Hf O O O O O Hf Hf O O O Hf Hf Hf O Hf O Hf O O O Hf O Hf O O O O O Hf O O O O O Hf O O Hf O Hf O O O Hf O O Hf Hf O O O O Zr Zr Dy Dy O O O Dy O O Dy O O O O O O O O Zr Dy O Zr O Dy O Zr O Zr O", "tags": "110011000000110100011000011101011011011011000001000010111000010101010111122221121222212121222121212221222112111121121212212111122212111111112212111111111111111111111111111111111", "positions_angstrom": [[0.718, 6.046, 12.153], [2.418, 5.699, 10.244], [2.245, 6.961, 5.854], [9.739, 0.756, 5.067], [1.326, 1.142, 11.008], [7.067, 10.213, 10.06], [4.377, 3.445, 6.635], [8.325, 4.834, 6.416], [2.793, 5.748, 6.782], [3.972, 4.904, 6.003], [1.731, 2.239, 8.705], [9.006, 8.667, 5.395], [4.032, 4.529, 17.406], [2.639, 1.663, 20.447], [6.05, 4.673, 8.643], [7.824, 0.546, 11.226], [5.438, 9.182, 6.472], [8.047, 7.608, 6.192], [8.058, 1.578, 6.838], [3.282, 2.77, 10.726], [3.876, 7.838, 10.406], [2.16, 9.079, 7.604], [0.265, 2.458, 6.644], [9.608, 6.411, 8.426], [4.755, 3.789, 8.196], [6.943, 3.982, 9.834], [3.871, 1.756, 13.204], [0.214, 10.496, 10.928], [3.973, 8.956, 5.796], [7.901, 4.715, 15.113], [6.451, 1.424, 6.716], [7.139, 1.98, 11.519], [8.522, 6.778, 13.331], [10.213, 9.863, 7.274], [0.857, 5.381, 10.686], [0.785, 3.754, 10.667], [1.187, 9.284, 5.197], [5.298, 5.869, 9.508], [7.584, 5.482, 13.708], [9.506, 5.06, 7.528], [9.982, 5.897, 9.92], [3.847, 3.016, 12.215], [5.422, 9.258, 8.115], [1.712, 4.614, 7.254], [3.032, 2.526, 6.522], [6.487, 8.022, 6.065], [5.645, 2.652, 6.004], [3.751, 6.439, 9.629], [9.346, 2.083, 5.978], [3.34, 6.514, 8.095], [2.411, 8.58, 6.069], [6.914, 4.845, 7.262], [1.046, 4.163, 14.998], [8.411, 7.38, 7.801], [0.568, 9.461, 9.735], [9.314, 0.762, 10.662], [1.758, 2.504, 10.288], [0.404, 7.352, 8.198], [8.251, 6.157, 5.479], [1.647, 2.975, 7.276], [6.047, 0.08, 5.912], [4.265, 9.151, 11.262], [5.942, 1.275, 8.249], [6.766, 3.56, 11.413], [10.173, 9.781, 5.653], [5.732, 10.446, 9.163], [8.738, 3.546, 5.494], [4.534, 10.406, 10.24], [0.667, 8.96, 8.218], [5.261, 3.744, 11.972], [3.111, 9.62, 12.263], [4.938, 1.61, 19.385], [1.912, 9.804, 20.85], [2.073, 4.248, 22.874], [9.07, 4.242, 22.88], [0.322, 0.107, 22.583], [0.327, 6.832, 23.976], [7.471, 3.543, 19.942], [5.93, 6.691, 16.976], [7.324, 5.357, 22.596], [1.758, 5.453, 13.725], [7.324, 0.108, 22.59], [5.576, 5.688, 24.407], [0.306, 2.828, 22.392], [3.823, 1.579, 23.976], [0.686, 6.899, 14.864], [2.072, 0.439, 24.393], [5.551, 8.916, 12.258], [5.57, 2.876, 24.36], [0.1, 0.28, 19.205], [2.082, 8.132, 24.339], [3.84, 8.081, 22.387], [0.318, 1.58, 23.975], [7.928, 10.212, 12.65], [3.831, 6.834, 23.975], [8.044, 1.623, 19.816], [9.077, 8.129, 24.353], [0.214, 1.683, 13.562], [2.077, 5.692, 24.399], [2.065, 2.878, 24.342], [5.577, 9.493, 22.871], [0.396, 5.078, 19.919], [9.073, 0.434, 24.4], [3.826, 0.108, 22.581], [5.581, 8.13, 24.35], [7.365, 10.261, 19.649], [5.307, 8.014, 18.379], [5.576, 4.243, 22.883], [5.647, 9.816, 20.74], [3.748, -0.12, 20.089], [0.676, 5.18, 18.075], [3.829, 3.25, 19.992], [5.568, 0.433, 24.398], [9.037, 4.286, 20.832], [3.655, 8.356, 19.597], [7.321, 1.58, 23.982], [5.681, 1.053, 15.765], [9.072, 9.493, 22.873], [0.582, 9.641, 15.107], [9.08, 5.686, 24.404], [3.831, 2.829, 22.394], [6.194, 6.377, 13.882], [3.828, 5.356, 22.591], [9.992, 7.862, 16.038], [3.886, 5.287, 18.887], [0.18, 2.846, 19.501], [5.577, 6.932, 20.23], [9.064, 2.877, 24.358], [7.319, 2.826, 22.397], [2.075, 9.498, 22.867], [8.825, 9.314, 20.735], [0.323, 5.354, 22.59], [3.581, 6.573, 20.547], [8.928, 6.394, 16.817], [0.739, 1.383, 20.66], [7.345, 5.408, 19.11], [3.304, 3.092, 17.875], [5.969, 8.957, 14.947], [2.304, 9.478, 16.615], [9.584, 6.701, 20.042], [0.321, 8.079, 22.39], [7.329, 6.834, 23.982], [7.21, 5.189, 17.078], [7.33, 8.078, 22.392], [0.29, 2.174, 16.588], [0.073, 9.653, 12.299], [3.533, 5.233, 16.076], [7.664, 7.064, 20.392], [4.468, 1.369, 17.326], [1.626, 8.442, 13.306], [0.351, 8.512, 19.779], [1.65, 6.772, 20.281], [8.495, 8.908, 15.057], [5.563, 3.904, 17.275], [4.466, -0.08, 14.064], [0.697, 8.508, 17.522], [2.252, 4.35, 20.794], [1.872, 2.274, 14.654], [8.378, 3.439, 17.853], [3.089, 0.81, 15.83], [8.408, 1.057, 15.375], [5.771, 10.036, 17.962], [5.579, 3.977, 20.752], [3.078, 0.076, 18.197], [7.341, 8.268, 18.876], [2.748, 3.887, 13.023], [7.18, 10.266, 16.176], [10.108, 4.393, 16.449], [8.367, -0.026, 17.819], [7.166, 8.277, 13.434], [7.647, 4.459, 12.431], [4.444, 7.078, 15.203], [3.753, 8.172, 17.062], [9.644, 0.219, 14.048], [3.097, 8.939, 14.83], [9.598, 1.671, 18.012], [3.148, 6.76, 13.478]]}, "notes_on_the_results": {"known_limit": "Where our DFT code holds a lanthanide's 4f shell in the core, it uses pslibrary's PAW files with an added f projector. That projector was set by agreement with VASP, so a repeat in VASP isn't wholly independent. "}, "run_times": ["melt and quench of 2 cells with the learned potential PET-MAD, 64 runs (177 atoms): 2,281 to 5,021 s each on 4 vCPUs (AMD EPYC, Intel Xeon).", "r²SCAN relaxation in our DFT code, 128 runs (177 atoms): 111 to 1,542 s each on 16 vCPUs (AMD EPYC, Intel Xeon).", "HSE06 single point in our DFT code, 4 runs (177 atoms): 526 to 774 s each on 16 vCPUs (AMD EPYC)."]}